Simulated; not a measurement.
{"formula": "La2AlN3", "space_group": "C2/c", "property": "effective masses", "method": {"name": "r²SCAN without spin–orbit coupling or phonons, as the bare bands' conductivity masses, averaged over each edge's carriers at 300 K", "program": "The DFT code and BoltzTraP2 26.3.1", "known_error": "In our tests against HSE06 with spin–orbit coupling, r²SCAN's mean masses were 8% off for the electrons of 12 semiconductors and 13% off for the holes of nine, which were mostly too light."}, "notes": ["A carrier's mass is the harmonic mean over directions.", "The distance to the next band is the least at one k-point, among the states within 0.1 eV of the edge.", "Coordinates of k are in the reciprocal axes of the conventional cell.", "The remaining notes are on the crystal's structure and ground state.", "The gap in r²SCAN is typically 20 to 30% too narrow, by our tests."], "values": {"electron_mass_mₑ": 1.3, "electron_masses_by_direction_mₑ": {"at 13° from a": 0.91, "along b": 1.1, "at 13° from the normal to the ab plane": 2.9}, "electron_density_of_states_mass_mₑ": 1.8, "effective_density_of_conduction_states_at_300_K_per_cm3": 6e+19, "conduction_bottom_at": "zone-boundary point k = (0, 1, 0)", "distance_to_the_next_conduction_band_eV": 0.0, "hole_mass_mₑ": 1.3, "hole_masses_by_direction_mₑ": {"at 19° from the normal to the ab plane": 0.89, "at 19° from a": 1.7, "along b": 1.8}, "hole_density_of_states_mass_mₑ": 3.0, "effective_density_of_valence_states_at_300_K_per_cm3": 1.3e+20, "valence_top_at": "near k = (0.09, 0, −0.22)", "distance_to_the_next_valence_band_eV": 0.01}, "structure": {"cell": {"a": 5.668, "b": 10.857, "c": 11.972, "beta": 92.86}, "sites": [["La", "8f", 0.2434, 0.1053, 0.425], ["La", "8f", 0.2438, 0.206, 0.8502], ["Al", "8f", 0.2363, 0.4994, 0.3347], ["N", "4e", 0, 0.5855, 0.25], ["N", "4e", 0, 0.9995, 0.25], ["N", "8f", 0.178, 0.3285, 0.369], ["N", "8f", 0.2213, 0.0984, 0.0341]], "relaxed_in": "r²SCAN", "starting_structure": "a calculated one from the Alexandria database"}, "ground_state": {"method": "r²SCAN", "program": "dft", "energy_above_hull_meV_per_atom": 0, "magnetic_order": "none"}, "run_times": {"this_property": ["r²SCAN single point with band energies, 6 runs (24 atoms, 30 k-points): from 12 s (bands at 48 k-points) to 60 s (bands at 320 k-points) on 16 vCPUs, summing to 3.6 min.", "r²SCAN single point with band energies (24 atoms, 30 k-points, bands at 1 k-point): 15 s on 4 vCPUs (AMD EPYC).", "BoltzTraP2, band interpolation and Boltzmann transport (24 atoms, 12 bands, 586 irreducible k-points): 28 s on 4 vCPUs (AMD EPYC).", "Together these used 61 vCPU-minutes."]}}